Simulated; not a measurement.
{"formula": "AuPS2", "space_group": "Pm", "property": "large polarons", "method": {"name": "r²SCAN+rVV10, by Fröhlich's model and Feynman's solution of it, from the band masses, the Born charges and the vibrations at Γ, with the response to a field in r²SCAN", "program": "dft", "known_error": "In our tests on six simple semiconductors and halides, the electrons' coupling lay within 20% of the value that follows from measurements in five (listed by Devreese, arXiv:cond-mat/0004497) and was half of it in CuCl (whose measured phonon we took from memory), and holes, edges of d or f bands and compounds of Pb, Bi or Po weren't tested."}, "notes": ["Spin–orbit coupling is left out. Where an edge is made of the levels of Au, other than s levels, it can change that carrier's mass severalfold, and the other values change with the mass.", "Masses are in electron masses, at the polar phonons' energy from each band edge, and α is the Fröhlich coupling. The model leaves out short-range forces, which can trap a carrier whatever its α.", "Here k is in the reciprocal vectors of the cell that is given."], "caution": "Some of these results are doubtful; see the notes after them.", "values": {"electron_frohlich_coupling": 0.256, "electron_polaron_binding_meV": 11, "electron_polaron_mass_m_e": 0.37, "hole_frohlich_coupling": 0.423, "hole_polaron_binding_meV": 19, "hole_polaron_mass_m_e": 1.0, "mean_longitudinal_polar_phonon_meV": 42}, "structure": {"cell": {"a": 5.527, "b": 3.224, "c": 5.314, "beta": 112.23}, "sites": [["Au", "1a", 0, 0, 0], ["P", "1a", 0.3426, 0, 0.866], ["S", "1a", 0.6802, 0, 0.1903], ["S", "1b", 0.3376, 0.5, 0.5914]], "relaxed_in": "r²SCAN+rVV10", "starting_structure": "a calculated one from the Alexandria database"}, "ground_state": {"method": "r²SCAN+rVV10", "program": "dft", "energy_above_hull_meV_per_atom": 23, "magnetic_order": "none"}, "notes_on_the_results": {"notes": ["ε∞ is 7.15 and ε₀ is 8.74, and 1/ε∞ − 1/ε₀, as a mean over directions, is 0.0234. The longitudinal polar modes that screen most lie between 13 and 75 meV. One mean stands for them only roughly.", "Electrons, at a point near k = (0.2, 0, −0.43): the conductivity mass is 0.35, and α uses ⟨√m⟩² = 0.42. Summed over the polar modes, α is 0.26, and with a mean phonon of 43 meV the length √(ħ/2mω) is 14.4 Å. The polaron is bound by 11.2 meV, and its mass is 0.37. With the band's anisotropy, the coupling is taken to add to the polaron's mass as α = 0.37 would in a round band. By direction and band, the masses run from about 0.17 to 0.96 or more, so one mass stands for them only roughly. Another valley at the zone-boundary point k = (0.5, 0.5, 0), 0.12 eV further from the gap, is left out.", "Holes, at a point near k = (0.46, 0, −0.24): the conductivity mass is 0.87, and α uses ⟨√m⟩² = 1.4. Summed over the polar modes, α is 0.42, and with a mean phonon of 45 meV the length √(ħ/2mω) is 7.9 Å. The polaron is bound by 18.9 meV, and its mass is 1.0. With the band's anisotropy, the coupling is taken to add to the polaron's mass as α = 0.82 would in a round band. By direction and band, the masses run from about 0.32 to 14 or more, so one mass stands for them only roughly.", "With so narrow a calculated gap, ε∞ and a light band's mass can be far off, and the polarons' values with them.", "The remaining notes are on the crystal's structure and ground state.", "At its size, the gap in r²SCAN+rVV10 is typically 20 to 40% too narrow, by our tests, and can be under half the real one."]}, "run_times": {"this_property": ["r²SCAN+rVV10 finite-difference Γ-point phonons with their ground state (4 atoms, 240 k-points): 38 s on 16 vCPUs (Intel Xeon).", "r²SCAN DFPT permittivity and Born charges with their ground state (4 atoms, 240 k-points, 1,440-point k-mesh for the density and further k-points of its own for the field's response): 24 s on 16 vCPUs (AMD EPYC).", "r²SCAN+rVV10 single point with band energies, 7 runs (4 atoms, 240 k-points): from 8 s (bands at 1 k-point) to 17 s (bands at 197 k-points) on 4 vCPUs (Intel Xeon), summing to 75 s.", "Together these used 22 vCPU-minutes."]}}